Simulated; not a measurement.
{"material": "amorphous SiO₂/largely crystalline HfO₂ with an oxide layer of 50% Nb and 50% W", "family": "dipole layers between amorphous silica and largely crystalline hafnia", "design": {"dopant": "W", "codopant": "Nb", "share": 50}, "added_cations_1e14_per_cm2": {"Nb": 3.63, "W": 3.63}, "method": "Learned potentials made this structure. NEP89 quenched the two films, and PET-MAD relaxed them, and then, with every mass set to 25 u, melted the middle of the stack at 5000 K, held it at 3200 K for 4.5 ps, cooled it to 1400 K in 9 ps and then to 100 K, and relaxed it. r²SCAN at 500 eV (PAW, Γ point, dipole correction) then relaxed it for up to 12 steps, towards 0.12 eV/Å. Atoms tagged 0 stayed where the potentials put them, and those tagged 2 moved as one body. The undoped stacks' and crystalline oxides' values were calculated beforehand in the DFT code, with the same PAW files. A threshold shift is the vacuum step of a blank, which is the same stack with a layer of HfO₂, less this stack's.", "check_against_measurements": "This method missed its check: for six elements, differences between mean shifts were 0.32 V off, where 0.25 was allowed and predicting no change gives 0.44. That supports a large change's direction, and not its size. The other quantities are unchecked. No measured shift was compared for Nb. No measured shift was compared for W.", "limits": "There is no silicon channel, gate metal or fixed charge, and the layer was put at the interface by hand. The potentials have no explicit long-range electrostatics. PET-MAD's energies favour large dipoles more than r²SCAN's do, so it probably exaggerates differences between layers. The slab's free faces can set its gap. The melt's height is fixed by an assumed volume for each oxide, which the added thickness mostly repeats.", "note": "This is one small glass. Its step scatters from glass to glass by 0.6 to 1.2 V, depending on the layer, so only the mean of many is a prediction. A state's shares are as the DFT code divides it among the atoms, and another division would give other shares.", "zero_of_the_shifts": "The blank only adds HfO₂ to HfO₂, which should shift nothing, yet its vacuum step lies 0.26 ± 0.05 V from that of the stack with no layer, for an unknown cause. So the zero of these shifts is unsure by about that much, and those from the blank were mostly more negative than the measured ones. This layer's mean shift is negative from the blank and positive from the stack with no layer, so the calculation doesn't show which way it moves a threshold.", "threshold_shift_of_all_cells_V": {"mean": -0.251, "standard_error": 0.067, "cells": 125, "mean_from_the_stack_with_no_layer": 0.015}, "r2SCAN": {"vacuum_step_hafnia_less_silica_eV": -2.063, "slab_gap_eV": 3.267, "highest_filled_state_shares": {"Si": 0.0, "O": 0.96, "Hf": 0.04, "Nb": 0.0, "W": 0.0}, "lowest_empty_state_shares": {"Si": 0.0, "O": 0.37, "Hf": 0.06, "Nb": 0.03, "W": 0.54}, "threshold_shift_V": -0.242, "largest_force_left_eV_per_angstrom": 0.09, "dopants": {"Nb": {"effective_coordination_number": 3.98, "oxygen_bond_angstrom": 1.868, "share_of_its_oxygens_on_Si": 0.4, "share_of_its_oxygens_on_Hf": 0.07}, "W": {"effective_coordination_number": 4.82, "oxygen_bond_angstrom": 1.854, "share_of_its_oxygens_on_Si": 0.14, "share_of_its_oxygens_on_Hf": 0.62}}, "Si_O_Si_bridges": 42, "oxygens_on_one_Si": 12, "O_O_bonds": 0}, "structure_from_the_learned_potentials": {"cell_angstrom": [10.5, 10.5, 30.0], "elements": "Si O Si Si Si O O Si O O Si O O O O O Si O Si O O O O Si O Si Si O O O O Si O O O Si Si Si O O O Si Si Si Si O Si O O O O O O Si O O Si O O O O O O O O O Si O O Si O O Hf Hf O O O O Hf O Hf O O O O O O O Hf O O O O Hf Hf O O O Hf Hf O O Hf Hf O O O Hf O O O O O O O Hf Hf O Hf O O O O O O O O Hf O Hf O Hf Hf O O Hf O Hf O Hf O Hf Hf O O Nb O O W Nb O O O O Nb O O W W O O O W O O O O Nb O O O O O O", "tags": "000101000001100001110101011000110100001110110110101011000011010011101011212221211122111211212222122122212211221122212211112211121211211221221111111111111111111111111111111111", "positions_angstrom": [[4.517, 4.554, 6.002], [3.075, 4.313, 6.695], [4.161, 9.939, 6.019], [5.838, 6.913, 15.182], [8.043, 7.101, 6.085], [4.249, 0.699, 10.059], [4.951, 3.144, 5.346], [3.866, 0.668, 8.5], [1.1, 3.578, 8.362], [8.564, 9.489, 8.451], [5.426, 1.963, 6.363], [3.086, 4.865, 15.091], [10.086, 2.572, 12.525], [9.339, 2.092, 8.09], [1.422, 2.11, 6.255], [8.844, 5.83, 5.488], [1.598, 0.598, 6.835], [0.1, 9.062, 17.594], [5.706, 1.076, 10.636], [7.242, 6.819, 11.394], [9.036, 8.365, 6.147], [0.53, 7.888, 13.314], [6.899, 2.22, 6.928], [7.44, 7.18, 12.959], [2.257, 0.732, 8.314], [5.992, 7.337, 10.481], [7.587, 9.757, 9.657], [7.51, 6.721, 7.582], [4.508, 1.939, 7.716], [8.569, 0.456, 6.193], [7.182, 8.766, 13.222], [7.465, 10.169, 12.462], [5.689, 4.797, 7.109], [8.053, 4.188, 12.276], [2.621, 10.382, 5.8], [6.006, 6.187, 7.881], [9.541, 4.578, 6.204], [8.461, 1.982, 6.709], [6.477, 8.596, 9.612], [5.696, 6.125, 9.449], [8.32, 9.796, 11.114], [9.264, 9.726, 6.983], [10.385, 6.378, 13.372], [0.343, 9.229, 14.249], [1.624, 3.633, 6.809], [0.187, 0.192, 13.558], [9.668, 1.463, 13.616], [5.227, 0.574, 5.548], [10.471, 5.318, 12.135], [0.638, 4.596, 5.945], [2.335, 3.482, 12.59], [5.017, 7.252, 7.16], [8.188, 0.823, 13.312], [0.347, 5.555, 16.27], [9.304, 4.631, 7.837], [4.519, 5.859, 5.011], [5.155, 7.275, 5.534], [0.322, 10.137, 7.028], [4.614, 7.916, 14.769], [6.809, 0.673, 9.51], [6.736, 7.377, 5.15], [1.531, 9.38, 15.393], [4.384, 8.617, 5.113], [4.37, 9.854, 7.659], [6.279, 6.284, 13.704], [9.695, 3.654, 10.256], [9.613, 3.955, 11.835], [8.979, 3.137, 5.687], [1.721, 6.294, 16.704], [10.008, 3.449, 8.722], [5.903, 2.648, 10.919], [4.799, 7.882, 11.402], [3.709, 2.848, 23.469], [1.981, 6.55, 20.867], [8.952, 1.437, 22.983], [3.711, 1.476, 24.943], [1.962, 3.966, 23.166], [7.148, 7.498, 15.826], [0.21, 2.851, 23.464], [7.268, 2.664, 21.265], [5.457, 1.176, 20.812], [9.146, 4.695, 19.471], [5.457, 1.437, 22.983], [3.707, 6.736, 24.914], [1.465, 0.062, 19.066], [0.168, 7.764, 21.313], [0.206, 0.11, 21.204], [1.964, 9.222, 23.155], [5.464, 6.38, 20.856], [7.231, 5.264, 20.943], [7.209, 4.296, 24.987], [5.185, 3.495, 13.632], [3.706, 4.294, 24.989], [0.212, 8.106, 23.435], [5.457, 5.444, 24.553], [8.958, 3.963, 23.172], [7.489, 1.726, 19.077], [3.715, 9.532, 24.973], [8.962, 0.181, 24.561], [0.127, 9.11, 19.738], [5.457, 3.964, 23.177], [0.211, 4.296, 24.982], [7.212, 8.102, 23.439], [3.708, 3.824, 19.696], [0.208, 6.736, 24.907], [5.455, 6.691, 22.961], [3.709, 2.475, 21.357], [8.962, 6.328, 20.879], [5.466, 9.22, 23.158], [1.962, 6.696, 22.957], [1.933, 2.698, 19.56], [5.251, 5.728, 16.1], [7.206, 1.478, 24.944], [0.214, 9.533, 24.973], [0.211, 1.477, 24.934], [8.875, 1.229, 20.803], [3.713, 8.103, 23.437], [7.206, 6.736, 24.915], [7.062, 3.799, 19.426], [3.743, 7.788, 21.237], [5.454, 5.027, 19.27], [3.466, 4.133, 17.664], [8.953, 6.692, 22.958], [7.216, 9.533, 24.978], [8.01, 3.541, 17.356], [3.652, 5.288, 21.064], [3.678, 10.485, 20.621], [1.961, 5.444, 24.546], [8.912, 7.677, 19.329], [7.207, 2.85, 23.47], [0.097, 2.704, 21.307], [7.267, 9.006, 19.838], [8.959, 5.444, 24.548], [1.94, 8.02, 19.479], [7.272, 7.716, 21.382], [5.464, 0.182, 24.562], [1.965, 1.439, 22.981], [8.796, 8.136, 16.707], [8.962, 9.221, 23.156], [1.965, 0.182, 24.559], [9.497, 8.966, 15.105], [1.985, 1.104, 20.829], [3.851, 8.836, 19.248], [7.17, 0.029, 21.24], [5.608, 7.828, 19.466], [3.76, 8.02, 13.005], [8.816, 6.689, 13.539], [1.67, 5.095, 19.327], [7.006, 0.581, 17.677], [6.135, 4.005, 12.189], [4.766, 5.102, 11.713], [9.562, 2.314, 15.005], [5.7, 10.354, 19.132], [5.877, 1.16, 16.554], [3.426, 4.618, 13.228], [8.648, 0.804, 16.894], [6.01, 0.248, 11.998], [3.495, 5.65, 16.784], [0.329, 3.88, 19.818], [2.769, 9.412, 12.905], [3.291, 9.812, 17.48], [5.268, 2.594, 19.386], [1.548, 10.161, 17.097], [1.048, 1.286, 16.725], [3.801, 7.024, 17.905], [9.954, 2.401, 18.938], [8.929, 10.204, 19.484], [9.5, 2.621, 16.884], [7.297, 9.221, 17.676], [9.606, 6.377, 16.838], [0.337, 5.512, 14.656], [2.746, 6.439, 12.892], [0.242, 5.227, 21.244], [0.301, 4.066, 16.937]]}, "structure_after_r2SCAN": {"cell_angstrom": [10.5, 10.5, 30.0], "elements": "Si O Si Si Si O O Si O O Si O O O O O Si O Si O O O O Si O Si Si O O O O Si O O O Si Si Si O O O Si Si Si Si O Si O O O O O O Si O O Si O O O O O O O O O Si O O Si O O Hf Hf O O O O Hf O Hf O O O O O O O Hf O O O O Hf Hf O O O Hf Hf O O Hf Hf O O O Hf O O O O O O O Hf Hf O Hf O O O O O O O O Hf O Hf O Hf Hf O O Hf O Hf O Hf O Hf Hf O O Nb O O W Nb O O O O Nb O O W W O O O W O O O O Nb O O O O O O", "tags": "000101000001100001110101011000110100001110110110101011000011010011101011212221211122111211212222122122212211221122212211112211121211211221221111111111111111111111111111111111", "positions_angstrom": [[4.517, 4.554, 6.002], [3.075, 4.313, 6.695], [4.161, 9.939, 6.019], [5.805, 6.806, 15.351], [8.043, 7.101, 6.085], [4.256, 0.663, 10.063], [4.951, 3.144, 5.346], [3.866, 0.668, 8.5], [1.1, 3.578, 8.362], [8.564, 9.489, 8.451], [5.426, 1.963, 6.363], [3.123, 4.483, 15.411], [10.081, 2.463, 12.686], [9.339, 2.092, 8.09], [1.422, 2.11, 6.255], [8.844, 5.83, 5.488], [1.598, 0.598, 6.835], [0.086, 8.655, 17.97], [5.71, 0.976, 10.685], [7.17, 6.659, 11.503], [9.036, 8.365, 6.147], [0.496, 7.8, 13.41], [6.899, 2.22, 6.928], [7.416, 7.033, 13.061], [2.257, 0.732, 8.314], [5.968, 7.241, 10.55], [7.599, 9.676, 9.682], [7.51, 6.721, 7.582], [4.508, 1.939, 7.716], [8.569, 0.456, 6.193], [7.199, 8.63, 13.269], [7.486, 10.015, 12.475], [5.689, 4.797, 7.109], [8.067, 4.064, 12.299], [2.621, 10.382, 5.8], [6.006, 6.187, 7.881], [9.541, 4.578, 6.204], [8.461, 1.982, 6.709], [6.501, 8.5, 9.699], [5.685, 6.08, 9.456], [8.348, 9.666, 11.131], [9.264, 9.726, 6.983], [10.382, 6.281, 13.471], [0.401, 9.089, 14.432], [1.624, 3.633, 6.809], [0.272, 0.069, 13.761], [9.682, 1.289, 13.737], [5.227, 0.574, 5.548], [10.484, 5.186, 12.262], [0.638, 4.596, 5.945], [2.375, 3.328, 12.812], [5.017, 7.252, 7.16], [8.242, 0.636, 13.324], [0.347, 5.349, 16.375], [9.304, 4.631, 7.837], [4.519, 5.859, 5.011], [5.155, 7.275, 5.534], [0.322, 10.137, 7.028], [4.645, 7.862, 14.922], [6.82, 0.595, 9.562], [6.736, 7.377, 5.15], [1.509, 9.076, 15.69], [4.384, 8.617, 5.113], [4.37, 9.854, 7.659], [6.249, 6.18, 13.859], [9.764, 3.571, 10.302], [9.636, 3.822, 11.902], [8.979, 3.137, 5.687], [1.741, 5.893, 17.029], [10.008, 3.449, 8.722], [5.891, 2.533, 11.054], [4.758, 7.751, 11.479], [3.73, 2.21, 24.001], [1.988, 5.969, 21.376], [8.973, 0.8, 23.516], [3.732, 0.838, 25.476], [1.982, 3.328, 23.699], [7.131, 7.401, 15.957], [0.231, 2.214, 23.997], [7.242, 2.026, 21.845], [5.478, 0.604, 21.357], [9.142, 4.112, 20.079], [5.478, 0.8, 23.515], [3.728, 6.098, 25.447], [1.437, -0.425, 19.518], [0.22, 7.194, 21.829], [0.255, -0.531, 21.714], [1.985, 8.585, 23.687], [5.477, 5.831, 21.364], [7.233, 4.681, 21.549], [7.23, 3.659, 25.52], [5.255, 3.34, 13.792], [3.727, 3.656, 25.522], [0.233, 7.468, 23.968], [5.478, 4.806, 25.085], [8.979, 3.325, 23.705], [7.864, 1.328, 19.65], [3.736, 8.894, 25.506], [8.983, -0.456, 25.093], [0.147, 8.545, 20.19], [5.478, 3.326, 23.71], [0.232, 3.658, 25.514], [7.233, 7.465, 23.972], [3.839, 3.261, 20.078], [0.229, 6.098, 25.439], [5.476, 6.053, 23.493], [3.799, 1.866, 21.866], [9.0, 5.745, 21.43], [5.487, 8.583, 23.69], [1.982, 6.058, 23.489], [2.046, 2.2, 20.17], [5.19, 5.645, 16.293], [7.227, 0.84, 25.477], [0.234, 8.896, 25.506], [0.232, 0.839, 25.467], [8.845, 0.551, 21.44], [3.734, 7.466, 23.969], [7.227, 6.098, 25.448], [7.157, 3.285, 20.015], [3.742, 7.178, 21.767], [5.55, 4.509, 19.762], [3.583, 3.768, 18.055], [8.974, 6.055, 23.49], [7.237, 8.895, 25.511], [8.029, 3.093, 17.754], [3.662, 4.686, 21.468], [3.716, 9.902, 21.042], [1.982, 4.806, 25.078], [8.972, 7.112, 19.927], [7.228, 2.212, 24.003], [0.048, 2.052, 21.703], [7.306, 8.409, 20.311], [8.98, 4.806, 25.08], [1.955, 7.464, 19.965], [7.265, 7.13, 21.893], [5.485, -0.456, 25.094], [1.986, 0.802, 23.514], [8.813, 7.954, 16.812], [8.982, 8.583, 23.688], [1.986, -0.456, 25.092], [9.526, 8.85, 15.265], [2.013, 0.513, 21.306], [3.81, 8.272, 19.667], [7.194, -0.614, 21.802], [5.589, 7.327, 19.98], [3.809, 7.86, 13.159], [8.794, 6.531, 13.644], [1.61, 4.6, 19.728], [7.26, 0.167, 18.261], [6.139, 3.892, 12.315], [4.731, 4.957, 11.897], [9.433, 1.961, 15.191], [5.923, 9.918, 19.644], [6.09, 0.789, 17.208], [3.468, 4.421, 13.504], [8.816, 0.402, 17.323], [6.026, 0.093, 12.017], [3.509, 5.264, 17.102], [0.402, 3.326, 20.287], [2.744, 9.198, 13.134], [3.26, 9.308, 17.934], [5.408, 2.033, 19.906], [1.544, 9.726, 17.463], [1.155, 0.873, 17.104], [3.815, 6.574, 18.309], [10.336, 2.285, 18.923], [8.946, 9.664, 19.986], [9.506, 2.331, 17.072], [7.45, 8.778, 18.129], [9.622, 6.199, 16.966], [0.432, 5.522, 14.778], [2.815, 6.272, 13.237], [0.31, 4.655, 21.783], [0.176, 3.8, 16.765]]}, "run_times": ["melt and quench of 2 cells with the learned potential PET-MAD, 64 runs (174 atoms): 2,181 to 5,642 s each on 4 vCPUs (AMD EPYC, Intel Xeon).", "r²SCAN relaxation, 128 runs (174 atoms): 111 to 949 s each on 16 vCPUs (AMD EPYC, Intel Xeon).", "HSE06 single point, 4 runs (174 atoms): 442 to 530 s each on 16 vCPUs (AMD EPYC)."]}